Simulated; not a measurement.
{"material": "amorphous SiO₂/largely crystalline HfO₂ with an oxide layer of 75% Y and 25% Sr", "family": "dipole layers between amorphous silica and largely crystalline hafnia", "design": {"dopant": "Sr", "codopant": "Y", "share": 75}, "added_cations_1e14_per_cm2": {"Sr": 1.81, "Y": 5.44}, "method": "Learned potentials made this structure. NEP89 quenched the two films, and PET-MAD relaxed them, and then, with every mass set to 25 u, melted the middle of the stack at 5000 K, held it at 3200 K for 4.5 ps, cooled it to 1400 K in 9 ps and then to 100 K, and relaxed it. r²SCAN at 500 eV (PAW, Γ point, dipole correction) then relaxed it for up to 12 steps, towards 0.12 eV/Å. Atoms tagged 0 stayed where the potentials put them, and those tagged 2 moved as one body. The undoped stacks' and crystalline oxides' values were calculated beforehand in the DFT code, with the same PAW files. A threshold shift is the vacuum step of a blank, which is the same stack with a layer of HfO₂, less this stack's.", "check_against_measurements": "This method missed its check: for six elements, differences between mean shifts were 0.32 V off, where 0.25 was allowed and predicting no change gives 0.44. That supports a large change's direction, and not its size. The other quantities are unchecked. Measured with Sr alone, in other stacks: the most negative of five caps of unknown dose (Kirsch et al., Applied Physics Letters, 2008), whose shifts were 0.25 to 0.6 V in size (Sivasubramani et al., VLSI Symposium 2007). Measured with Y alone, in other stacks: −0.14 V for 0.1 nm of its oxide, and −0.22 V for 0.7 nm (Zheng et al., IEEE Transactions on Electron Devices, 2022).", "limits": "There is no silicon channel, gate metal or fixed charge, and the layer was put at the interface by hand. The potentials have no explicit long-range electrostatics. PET-MAD's energies favour large dipoles more than r²SCAN's do, so it probably exaggerates differences between layers. The slab's free faces can set its gap. The melt's height is fixed by an assumed volume for each oxide, which the added thickness mostly repeats.", "note": "This is one small glass. Its step scatters from glass to glass by 0.6 to 1.2 V, depending on the layer, so only the mean of many is a prediction. A state's shares are as the DFT code divides it among the atoms, and another division would give other shares.", "zero_of_the_shifts": "The blank only adds HfO₂ to HfO₂, which should shift nothing, yet its vacuum step lies 0.26 ± 0.05 V from that of the stack with no layer, for an unknown cause. So the zero of these shifts is unsure by about that much, and those from the blank were mostly more negative than the measured ones.", "threshold_shift_of_all_cells_V": {"mean": -0.587, "standard_error": 0.08, "cells": 128, "mean_from_the_stack_with_no_layer": -0.322}, "r2SCAN": {"vacuum_step_hafnia_less_silica_eV": -0.937, "slab_gap_eV": 3.986, "highest_filled_state_shares": {"Si": 0.01, "O": 0.92, "Hf": 0.01, "Y": 0.05, "Sr": 0.0}, "lowest_empty_state_shares": {"Si": 0.01, "O": 0.51, "Hf": 0.41, "Y": 0.06, "Sr": 0.01}, "threshold_shift_V": -0.436, "largest_force_left_eV_per_angstrom": 0.107, "dopants": {"Sr": {"effective_coordination_number": 6.8, "oxygen_bond_angstrom": 2.647, "share_of_its_oxygens_on_Si": 0.43, "share_of_its_oxygens_on_Hf": 0.64}, "Y": {"effective_coordination_number": 5.27, "oxygen_bond_angstrom": 2.267, "share_of_its_oxygens_on_Si": 0.48, "share_of_its_oxygens_on_Hf": 0.52}}, "Si_O_Si_bridges": 43, "oxygens_on_one_Si": 10, "O_O_bonds": 0}, "structure_from_the_learned_potentials": {"cell_angstrom": [10.5, 10.5, 29.0], "elements": "Si Si Si O Si O Si O O O O Si Si Si Si O O Si O Si Si O O Si O Si O O Si O O Si O Si O Si Si O Si Si Si O O O O O O O O Si O O O O Si O O O O O O O O O O O O O O O O O O Hf Hf O O O O O O O O O Hf O O O O O O O O Hf O O O Hf O Hf O O Hf O Hf Hf Hf O O O Hf O O Hf Hf O O Hf O O Hf Hf O O O Hf Hf O O Hf Hf O Hf O O O O Hf Hf O O Hf O O O Y O O Sr O Y O O O Y Y Y O O Sr Y O O", "tags": "1011110001110111010111011010011010000100011100000101010010010000010101112111121121112221222121112212112211222222221122221121211112112121121212211111111111111111111", "positions_angstrom": [[2.863, 7.29, 11.229], [4.583, 10.281, 6.123], [5.548, 6.125, 11.065], [0.617, 0.546, 11.145], [9.638, 8.59, 12.353], [8.177, 4.008, 10.122], [7.96, 3.932, 8.509], [3.571, 0.845, 5.366], [2.392, 4.998, 7.628], [4.852, 2.392, 14.231], [5.921, 6.86, 9.687], [7.883, 6.003, 13.214], [2.43, 1.911, 5.882], [4.606, 1.32, 12.999], [4.577, 3.108, 10.493], [2.834, 0.571, 9.737], [4.439, 0.126, 7.726], [2.156, 5.948, 13.901], [9.932, 1.533, 7.382], [9.124, 3.723, 11.416], [9.426, 0.729, 11.251], [4.411, 7.13, 11.803], [4.771, 2.489, 8.904], [1.677, 10.073, 10.265], [5.326, 4.557, 10.788], [3.667, 1.329, 8.528], [3.049, 6.536, 9.804], [2.744, 3.464, 5.454], [8.448, 7.494, 6.68], [7.37, 5.91, 14.726], [2.981, 1.08, 12.961], [3.612, 7.319, 6.411], [2.008, 6.556, 12.394], [7.721, 10.218, 5.942], [0.664, 5.128, 5.762], [2.115, 6.365, 8.459], [6.062, 6.389, 8.149], [8.947, 2.139, 11.869], [2.249, 4.91, 6.003], [8.604, 1.15, 8.235], [9.87, 1.815, 5.778], [1.919, 4.338, 13.899], [0.769, 9.302, 9.15], [8.8, 7.388, 13.146], [9.361, 3.34, 5.441], [0.924, 1.578, 5.313], [7.606, 2.42, 8.051], [9.434, 7.773, 7.958], [8.337, 8.736, 5.64], [10.362, 7.931, 9.271], [4.711, 6.505, 7.289], [5.13, 1.992, 11.574], [7.852, 10.403, 7.555], [8.79, 9.971, 12.037], [9.651, 4.77, 6.184], [9.295, 4.494, 7.757], [0.676, 6.541, 9.143], [6.132, 10.405, 5.597], [3.072, 6.178, 5.354], [8.638, 4.638, 12.73], [4.128, 8.732, 5.824], [7.008, 7.414, 7.374], [8.808, 6.131, 5.85], [6.715, 4.896, 8.139], [2.352, 7.602, 7.42], [9.85, 7.972, 10.83], [8.712, 0.802, 5.199], [2.395, 8.848, 11.112], [2.51, 1.845, 7.51], [8.938, 0.724, 9.725], [6.66, 6.357, 12.216], [0.148, 3.985, 11.163], [8.642, 1.603, 23.728], [3.097, 6.676, 19.585], [8.545, 10.361, 19.709], [7.085, 3.924, 18.981], [7.818, 10.251, 15.868], [8.612, 3.354, 21.774], [4.621, 1.632, 20.011], [9.519, 5.215, 16.524], [0.957, 8.589, 23.801], [7.291, 8.821, 19.327], [1.217, 9.082, 16.482], [9.483, 5.178, 19.854], [4.766, 5.091, 22.258], [8.645, 8.595, 23.737], [8.609, 10.342, 21.782], [3.27, 9.028, 14.819], [5.886, 3.345, 21.961], [3.396, 1.596, 23.74], [8.615, 6.853, 21.772], [2.832, 1.615, 16.168], [0.642, 6.848, 21.972], [1.431, 1.969, 17.564], [1.922, 0.453, 18.776], [4.6, 5.167, 20.057], [3.397, 8.586, 23.728], [7.356, 6.844, 23.354], [0.497, 1.965, 13.814], [10.022, 5.099, 22.259], [4.964, 3.676, 17.272], [1.801, 5.2, 19.6], [7.35, 3.349, 23.354], [3.363, 6.825, 21.78], [8.435, 7.068, 19.554], [3.63, 10.241, 19.626], [10.022, 8.594, 22.271], [3.356, 10.348, 21.783], [3.357, 3.336, 21.774], [3.395, 5.082, 23.734], [10.022, 1.597, 22.266], [0.955, 1.597, 23.796], [0.952, 5.097, 23.792], [7.353, 10.346, 23.362], [5.704, 8.203, 17.991], [9.741, 1.491, 20.27], [0.634, 3.347, 21.975], [2.107, 10.343, 23.371], [6.206, 8.592, 23.786], [0.635, 10.344, 21.988], [8.813, 3.165, 19.644], [2.675, 7.619, 16.14], [6.201, 5.096, 23.783], [8.239, 2.863, 15.945], [8.642, 5.103, 23.725], [0.413, 5.264, 18.118], [5.184, 3.478, 19.22], [9.802, 8.67, 20.176], [7.762, 1.428, 18.636], [2.105, 6.839, 23.365], [0.698, 8.816, 18.452], [4.674, 8.462, 20.095], [4.765, 1.596, 22.264], [2.202, 8.576, 19.738], [6.203, 1.602, 23.787], [9.704, 10.201, 18.085], [0.14, 1.389, 16.229], [4.773, 8.59, 22.261], [8.699, 1.096, 16.815], [5.881, 10.346, 21.977], [4.742, 10.023, 17.995], [2.106, 3.343, 23.363], [5.888, 6.841, 21.963], [1.627, 3.967, 16.8], [5.733, 8.354, 15.999], [10.304, 3.499, 15.151], [3.616, 6.231, 14.669], [5.328, 10.399, 13.395], [9.433, 7.88, 15.605], [10.299, 3.163, 18.32], [7.358, 4.79, 16.67], [1.195, 6.683, 14.989], [4.068, 7.055, 17.748], [3.04, 3.382, 10.697], [1.611, 2.746, 12.113], [1.539, 0.145, 14.517], [3.562, 3.589, 15.532], [7.076, 6.564, 18.13], [9.788, 7.267, 18.126], [5.385, 0.497, 15.885], [5.092, 8.277, 13.952], [1.652, 6.941, 17.82], [0.237, 9.041, 13.435]]}, "structure_after_r2SCAN": {"cell_angstrom": [10.5, 10.5, 29.0], "elements": "Si Si Si O Si O Si O O O O Si Si Si Si O O Si O Si Si O O Si O Si O O Si O O Si O Si O Si Si O Si Si Si O O O O O O O O Si O O O O Si O O O O O O O O O O O O O O O O O O Hf Hf O O O O O O O O O Hf O O O O O O O O Hf O O O Hf O Hf O O Hf O Hf Hf Hf O O O Hf O O Hf Hf O O Hf O O Hf Hf O O O Hf Hf O O Hf Hf O Hf O O O O Hf Hf O O Hf O O O Y O O Sr O Y O O O Y Y Y O O Sr Y O O", "tags": "1011110001110111010111011010011010000100011100000101010010010000010101112111121121112221222121112212112211222222221122221121211112112121121212211111111111111111111", "positions_angstrom": [[2.912, 7.235, 11.174], [4.583, 10.281, 6.123], [5.602, 6.095, 11.031], [0.615, 0.443, 11.077], [9.683, 8.56, 12.292], [8.193, 3.997, 10.105], [7.96, 3.932, 8.509], [3.571, 0.845, 5.366], [2.392, 4.998, 7.628], [5.05, 2.309, 14.042], [5.956, 6.88, 9.678], [7.98, 5.948, 13.115], [2.43, 1.911, 5.882], [4.773, 1.238, 12.834], [4.674, 3.104, 10.471], [2.822, 0.59, 9.742], [4.439, 0.126, 7.726], [2.166, 5.696, 13.688], [9.932, 1.533, 7.382], [9.204, 3.658, 11.327], [9.434, 0.69, 11.243], [4.452, 7.069, 11.76], [4.771, 2.489, 8.904], [1.705, 10.01, 10.217], [5.46, 4.532, 10.745], [3.667, 1.329, 8.528], [3.112, 6.523, 9.738], [2.744, 3.464, 5.454], [8.448, 7.494, 6.68], [7.47, 5.793, 14.606], [3.163, 0.95, 12.789], [3.612, 7.319, 6.411], [2.026, 6.412, 12.231], [7.721, 10.218, 5.942], [0.664, 5.128, 5.762], [2.115, 6.365, 8.459], [6.062, 6.389, 8.149], [8.955, 2.106, 11.85], [2.249, 4.91, 6.003], [8.604, 1.15, 8.235], [9.87, 1.815, 5.778], [1.867, 4.106, 13.637], [0.83, 9.262, 9.072], [8.835, 7.357, 13.054], [9.361, 3.34, 5.441], [0.924, 1.578, 5.313], [7.606, 2.42, 8.051], [9.434, 7.773, 7.958], [8.337, 8.736, 5.64], [10.386, 7.925, 9.232], [4.711, 6.505, 7.289], [5.288, 1.928, 11.426], [7.852, 10.403, 7.555], [8.812, 9.934, 12.034], [9.651, 4.77, 6.184], [9.295, 4.494, 7.757], [0.686, 6.524, 9.15], [6.132, 10.405, 5.597], [3.072, 6.178, 5.354], [8.799, 4.641, 12.607], [4.128, 8.732, 5.824], [7.008, 7.414, 7.374], [8.808, 6.131, 5.85], [6.715, 4.896, 8.139], [2.352, 7.602, 7.42], [9.851, 7.982, 10.761], [8.712, 0.802, 5.199], [2.445, 8.794, 11.048], [2.51, 1.845, 7.51], [8.942, 0.704, 9.715], [6.715, 6.344, 12.174], [0.222, 3.792, 10.97], [8.82, 1.322, 23.352], [3.282, 6.398, 19.228], [8.714, 10.08, 19.332], [7.263, 3.62, 18.662], [8.077, 10.023, 15.438], [8.79, 3.073, 21.398], [4.792, 1.344, 19.652], [9.663, 4.908, 16.275], [1.136, 8.308, 23.426], [7.473, 8.542, 18.977], [1.46, 8.868, 16.201], [9.66, 4.904, 19.512], [4.945, 4.811, 21.882], [8.824, 8.315, 23.362], [8.788, 10.062, 21.406], [3.477, 8.727, 14.484], [6.065, 3.064, 21.586], [3.575, 1.315, 23.364], [8.793, 6.573, 21.396], [3.046, 1.426, 15.916], [0.82, 6.567, 21.596], [1.669, 1.761, 17.309], [2.063, 0.157, 18.452], [4.792, 4.906, 19.695], [3.576, 8.306, 23.352], [7.534, 6.564, 22.978], [0.611, 1.691, 13.584], [10.2, 4.819, 21.883], [5.142, 3.388, 16.98], [1.992, 4.916, 19.276], [7.529, 3.068, 22.978], [3.541, 6.544, 21.404], [8.621, 6.79, 19.204], [3.789, 9.958, 19.276], [10.2, 8.314, 21.895], [3.535, 10.068, 21.407], [3.536, 3.055, 21.398], [3.574, 4.802, 23.358], [10.201, 1.316, 21.89], [1.134, 1.317, 23.42], [1.131, 4.817, 23.416], [7.532, 10.066, 22.986], [5.883, 7.94, 17.679], [9.918, 1.199, 19.885], [0.813, 3.066, 21.6], [2.285, 10.062, 22.996], [6.385, 8.312, 23.41], [0.814, 10.064, 21.612], [9.01, 2.888, 19.284], [2.844, 7.369, 15.825], [6.379, 4.815, 23.407], [8.411, 2.589, 15.644], [8.821, 4.823, 23.349], [0.598, 5.031, 17.799], [5.366, 3.195, 18.918], [9.985, 8.413, 19.819], [7.932, 1.13, 18.242], [2.284, 6.558, 22.989], [0.91, 8.574, 18.148], [4.865, 8.178, 19.722], [4.944, 1.316, 21.888], [2.399, 8.307, 19.441], [6.382, 1.321, 23.411], [9.833, 9.843, 17.688], [0.393, 1.138, 15.996], [4.952, 8.31, 21.885], [8.931, 0.824, 16.452], [6.06, 10.065, 21.602], [4.887, 9.755, 17.65], [2.284, 3.062, 22.987], [6.066, 6.561, 21.587], [1.802, 3.764, 16.495], [6.036, 8.226, 15.726], [10.485, 3.273, 14.899], [3.639, 5.83, 14.464], [5.537, 10.344, 13.222], [9.49, 7.78, 15.458], [10.521, 2.912, 18.01], [7.517, 4.499, 16.399], [1.256, 6.481, 14.775], [4.268, 6.774, 17.371], [3.175, 3.455, 10.761], [1.686, 2.509, 11.893], [1.757, -0.054, 14.344], [3.712, 3.48, 15.269], [7.249, 6.284, 17.818], [9.988, 6.995, 17.805], [5.649, 0.461, 15.719], [5.412, 8.251, 13.704], [1.852, 6.706, 17.54], [0.348, 8.935, 13.308]]}, "run_times": ["melt and quench of 2 cells with the learned potential PET-MAD, 64 runs (163 atoms): 2,223 to 6,086 s each on 4 vCPUs (AMD EPYC, Intel Xeon).", "r²SCAN relaxation, 128 runs (163 atoms): 107 to 1,267 s each on 16 vCPUs (AMD EPYC, Intel Xeon).", "HSE06 single point, 4 runs (163 atoms): 440 to 743 s each on 16 vCPUs (AMD EPYC)."]}